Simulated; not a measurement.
{"formula": "Na4CuAuAs2", "space_group": "C2/m", "property": "band gap", "method": {"name": "HSE06, without phonons or spin–orbit coupling, but for the values that name the coupling", "program": "dft", "known_error": "In our tests on 80 compounds of Cu or Ag, HSE06 missed the measured gap by 0.35 eV on average, and was usually too narrow."}, "notes": ["The change that spin–orbit coupling makes to the gap is from HSE06 made self-consistent with it.", "Coordinates of k are in the reciprocal axes of the conventional cell."], "values": {"band_gap_eV": 1.08, "gap_type": "indirect, but nearly direct", "valence_top_at": "zone-boundary point k = (0, 1, 0)", "conduction_bottom_at": "Γ", "least_direct_gap_eV": 1.09, "least_direct_gap_at": "zone-boundary point k = (0, 1, 0)", "band_gap_with_spin_orbit_eV": 0.97, "gap_type_with_spin_orbit": "indirect", "least_direct_gap_with_spin_orbit_eV": 1.04}, "structure": {"cell": {"a": 7.168, "b": 8.799, "c": 5.432, "beta": 91.37}, "sites": [["Na", "8j", 0.1483, 0.3235, 0.2533], ["Cu", "2a", 0, 0, 0], ["Au", "2c", 0, 0, 0.5], ["As", "4i", 0.2791, 0, 0.2313]], "relaxed_in": "r²SCAN", "starting_structure": "a calculated one from the Open Quantum Materials Database"}, "ground_state": {"method": "r²SCAN", "program": "dft", "energy_above_hull_meV_per_atom": 0, "band_gap_eV": 0.72, "band_gap_with_spin_orbit_eV": 0.6, "magnetic_order": "none"}, "run_times": {"this_property": ["HSE06 single point with band energies, 2 runs (8 atoms): 13 s (3×3×3 k-mesh, bands at 2 k-points) and 36 s (90 k-points, bands at 6 k-points) on 16 vCPUs (Intel Xeon).", "HSE06+SOC single point with band energies (8 atoms, 3×3×3 k-mesh, bands at 2 k-points): 88 s on 16 vCPUs (Intel Xeon).", "Together these used 37 vCPU-minutes."]}}